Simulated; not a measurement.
{"material": "amorphous Ga₇₈Al₁₅In₇ oxide", "family": "amorphous oxide semiconductors", "design": {"base": "Ga", "second": "In", "second_percent": 7, "third": "Al", "third_percent": 15, "fourth": null, "fourth_percent": 0}, "nominal_atomic_percent": {"Al": 6.0, "Ga": 31.2, "In": 2.8, "O": 60.0}, "method": "One cell of this glass, which learned potentials quenched from the melt and DFT then relaxed. One cell's values scatter about the glass's. Springs kept the hot anions from pairing. So fast a quench leaves more disorder than a real glass has, and the composition may really crystallise or unmix. VASP then calculated the cells in r²SCAN+rVV10 at one k-point, without spin. A cell counts as relaxed if no force is over 0.15 eV/Å. A learned potential proposes how the ions follow a strain or a field, and directions in which it slides are pinned. That can leave one cell's modulus a fifth too high. The moduli are Voigt's averages, an upper bound. Neighbours are counted within 1.32 times the cation's usual distance to its three nearest anions, and their means are over the cations. The mean bond length averages each kind of bond's median. The formation energy is from the elements' crystals and molecules, whose runs had their own cutoff and k-meshes, with no correction. The electrons' responses are plain r²SCAN's. The spectrum is of independent electrons on a finer mesh, with the empty bands raised by HSE06's shift. Tauc's line is fitted where α is 30,000 to 200,000 per cm, and no gap is given where it ends well below the cells' lowest transitions. The index is at 633 nm, from ε∞ in a finite field, with that spectrum's dispersion.", "check_against_measurements": {"summary": "Against measurements on dense films and bulk glasses of oxides and oxynitrides, this method's mean error, and its root-mean-square error in a change, were: density 1% low and 5% (45 cases); Young's modulus 18% low and 21% (29 cases); index 1% high and 3% (34 cases); dielectric constant κ 3% low and 37% (76 cases); Tauc gap 13% low and 23% (31 cases, and 1 with no value). Over amorphous materials of all sorts, they were 1% high and 2% for 50 bond lengths, and 1% high and 13% for 53 coordination numbers. No formation energy or thermal conductivity was compared.", "properties": {"density": {"bar": "met", "least_change_taken_as_resolved": "12%"}, "Young's modulus": {"bar": "missed, with an error in a change of 21% (23% among films), against a bar of 11% and 64% for predicting no change", "least_change_taken_as_resolved": "26%"}, "refractive index": {"bar": "missed, with an error in a change of 4.1% among films, against a bar of 3.5% and 19% for predicting no change", "least_change_taken_as_resolved": "7%"}, "dielectric constant κ": {"bar": "missed, with an error in a change of 37% (45% among films), against a bar of 15% and 90% for predicting no change", "least_change_taken_as_resolved": "57%"}, "mean bond length": {"bar": "missed, with an error in a change of 2.7% among films, against a bar of 2% and 22% for predicting no change", "least_change_taken_as_resolved": "4%"}, "mean coordination number": {"bar": "missed, with an error in a change of 13% (15% among films), against a bar of 10% and 69% for predicting no change", "least_change_taken_as_resolved": "17%"}}}, "atoms_in_the_cell": {"Al": 6, "Ga": 31, "In": 3, "O": 60}, "density_g_per_cm3": 5.002, "youngs_modulus_gpa": 112.624, "mean_coordination": 4.7, "mean_bond_length_angstrom": 1.909, "formation_energy_ev_per_atom": -2.166, "static_dielectric_constant": 10.348, "refractive_index": 1.854, "bulk_modulus_gpa": 106.906, "shear_modulus_gpa": 42.518, "electronic_dielectric_constant": 3.344, "hse06_gap_between_levels_at_gamma_ev": 3.7, "failures": [], "structure_from_the_learned_potential": {"cubic_cell_side_angstrom": 10.652, "positions_angstrom": {"Al": [[1.263, 9.028, 9.15], [5.456, 4.729, 4.946], [2.702, 8.428, 6.815], [8.824, 5.289, 8.961], [6.792, 3.343, 2.436], [0.968, 1.114, 3.611]], "Ga": [[1.798, 0.714, 0.637], [1.453, 8.756, 2.305], [7.973, 8.623, 1.874], [6.878, 10.47, 3.764], [1.026, 6.222, 8.033], [4.876, 2.078, 8.727], [10.543, 0.182, 7.53], [2.252, 5.609, 1.668], [3.354, 3.913, 6.665], [1.107, 6.613, 4.624], [7.445, 0.202, 7.285], [7.742, 5.844, 1.401], [5.853, 4.886, 8.389], [8.171, 8.154, 7.281], [7.097, 6.953, 4.323], [10.467, 7.02, 0.08], [7.126, 1.035, 1.213], [0.568, 3.825, 10.523], [3.963, 7.352, 3.831], [3.724, 3.089, 3.479], [6.676, 7.895, 9.621], [8.2, 2.324, 9.115], [4.712, 4.229, 0.643], [3.898, 7.125, 9.78], [10.148, 4.223, 2.949], [5.182, 9.326, 5.683], [9.116, 10.021, 10.145], [4.042, 10.134, 10.513], [9.01, 5.31, 5.728], [3.812, 0.02, 3.041], [2.81, 0.689, 7.468]], "In": [[9.719, 9.149, 4.839], [8.968, 1.807, 4.624], [0.084, 3.309, 7.353]], "O": [[9.78, 3.506, 9.308], [6.566, 1.467, 8.453], [8.403, 4.237, 2.418], [3.292, 8.867, 2.864], [5.345, 6.191, 3.894], [3.87, 2.221, 7.142], [7.76, 9.394, 9.083], [9.089, 5.764, 0.042], [3.516, 4.232, 4.883], [5.591, 3.35, 3.778], [1.525, 9.692, 7.497], [9.3, 3.422, 5.865], [7.229, 5.238, 5.186], [6.583, 10.04, 1.745], [1.241, 7.283, 1.233], [4.732, 3.769, 9.467], [2.483, 6.273, 3.426], [1.148, 1.546, 7.272], [1.0, 5.471, 9.793], [3.345, 3.879, 1.867], [7.029, 7.465, 0.689], [3.783, 9.96, 6.748], [0.66, 8.268, 3.91], [3.899, 7.862, 5.595], [7.537, 0.569, 5.443], [5.43, 6.535, 8.969], [5.085, 0.149, 4.306], [1.41, 7.15, 6.361], [6.274, 8.62, 4.287], [9.894, 5.431, 7.472], [1.059, 10.617, 2.214], [0.099, 7.706, 9.024], [9.39, 9.505, 6.867], [2.644, 7.671, 8.546], [5.087, 4.676, 6.751], [8.994, 1.292, 7.745], [8.21, 6.984, 2.838], [7.587, 1.699, 2.963], [0.01, 0.43, 4.927], [3.689, 0.59, 1.29], [2.723, 1.492, 3.71], [8.582, 9.762, 3.278], [7.89, 6.806, 8.476], [2.195, 9.619, 10.566], [0.058, 10.404, 9.386], [7.47, 4.121, 8.782], [3.648, 5.928, 0.468], [4.922, 8.676, 10.073], [6.558, 9.199, 6.965], [1.425, 2.26, 10.566], [6.004, 2.443, 1.029], [9.527, 8.721, 0.757], [0.645, 4.624, 1.588], [10.413, 5.387, 4.401], [8.458, 1.11, 10.603], [10.591, 2.496, 3.344], [8.626, 7.326, 5.614], [1.805, 4.537, 7.352], [3.712, 0.744, 9.21], [6.207, 4.846, 1.484]]}}, "structure_relaxed_by_dft": {"cubic_cell_side_angstrom": 10.64, "positions_angstrom": {"Al": [[1.274, 9.025, 9.132], [5.44, 4.718, 4.932], [2.706, 8.412, 6.808], [8.815, 5.268, 8.962], [6.767, 3.343, 2.425], [0.945, 1.103, 3.619]], "Ga": [[1.786, 0.717, 0.62], [1.442, 8.753, 2.281], [7.96, 8.62, 1.87], [6.858, 10.47, 3.76], [1.026, 6.224, 8.021], [4.88, 2.08, 8.72], [10.548, 0.186, 7.487], [2.25, 5.598, 1.656], [3.352, 3.907, 6.662], [1.124, 6.605, 4.612], [7.451, 0.167, 7.307], [7.732, 5.837, 1.403], [5.851, 4.898, 8.364], [8.187, 8.118, 7.28], [7.092, 6.932, 4.318], [10.453, 7.018, 0.074], [7.113, 1.033, 1.204], [0.565, 3.828, 10.513], [3.975, 7.352, 3.792], [3.696, 3.082, 3.474], [6.666, 7.901, 9.599], [8.192, 2.318, 9.114], [4.696, 4.214, 0.63], [3.89, 7.132, 9.774], [10.124, 4.209, 2.956], [5.183, 9.308, 5.687], [9.137, 10.025, 10.145], [4.055, 10.141, 10.53], [9.005, 5.299, 5.726], [3.796, 0.029, 3.058], [2.823, 0.687, 7.464]], "In": [[9.697, 9.122, 4.826], [8.935, 1.798, 4.635], [0.086, 3.303, 7.353]], "O": [[9.764, 3.507, 9.305], [6.567, 1.438, 8.472], [8.375, 4.22, 2.419], [3.286, 8.868, 2.84], [5.348, 6.174, 3.876], [3.9, 2.21, 7.113], [7.771, 9.402, 9.077], [9.084, 5.745, 0.048], [3.489, 4.237, 4.873], [5.567, 3.339, 3.763], [1.531, 9.683, 7.472], [9.295, 3.41, 5.861], [7.218, 5.207, 5.182], [6.547, 10.026, 1.741], [1.25, 7.272, 1.217], [4.709, 3.782, 9.432], [2.492, 6.263, 3.406], [1.17, 1.562, 7.252], [1.0, 5.479, 9.786], [3.318, 3.856, 1.849], [7.02, 7.46, 0.685], [3.814, 9.924, 6.799], [0.659, 8.262, 3.896], [3.871, 7.862, 5.561], [7.515, 0.555, 5.458], [5.413, 6.553, 8.93], [5.067, 0.156, 4.332], [1.405, 7.15, 6.353], [6.269, 8.607, 4.274], [9.88, 5.42, 7.474], [1.035, 10.615, 2.206], [0.085, 7.719, 8.998], [9.375, 9.493, 6.857], [2.631, 7.673, 8.537], [5.08, 4.687, 6.725], [8.997, 1.293, 7.736], [8.222, 6.98, 2.839], [7.543, 1.695, 2.968], [0.007, 0.415, 4.951], [3.677, 0.621, 1.309], [2.692, 1.483, 3.732], [8.571, 9.771, 3.268], [7.883, 6.779, 8.483], [2.202, 9.598, 10.563], [0.09, 10.414, 9.371], [7.459, 4.109, 8.771], [3.656, 5.925, 0.467], [4.926, 8.679, 10.072], [6.561, 9.137, 6.969], [1.445, 2.269, 10.513], [5.995, 2.451, 0.993], [9.534, 8.713, 0.766], [0.636, 4.612, 1.592], [10.413, 5.374, 4.402], [8.48, 1.121, 10.613], [10.548, 2.471, 3.34], [8.629, 7.3, 5.605], [1.805, 4.536, 7.36], [3.698, 0.76, 9.222], [6.186, 4.847, 1.478]]}}, "run_times": ["melt and quench on the learned potential PET-MAD-S 1.6 (with VASP's single points, to correct its pressure), 6 runs (100 atoms): 1,665 to 3,563 s each on 16 vCPUs (AMD EPYC, Intel Xeon).", "r²SCAN+rVV10 relaxation in VASP, 6 runs (100 atoms): 539 to 3,284 s each on 16 vCPUs (AMD EPYC, Intel Xeon).", "r²SCAN response to a field in VASP, 4 runs (100 atoms): 1,036 to 2,867 s each on 16 vCPUs (AMD EPYC, Intel Xeon).", "r²SCAN+rVV10 force constants in VASP, 4 runs (100 atoms): 1,039 to 1,679 s each on 16 vCPUs (Intel Xeon).", "r²SCAN+rVV10 elastic constants in VASP, 6 runs (100 atoms): 1,708 to 2,750 s each on 16 vCPUs (AMD EPYC, Intel Xeon).", "HSE06 levels in VASP, 4 runs (100 atoms): 248 to 501 s each on 16 vCPUs (AMD EPYC).", "r²SCAN optical spectrum in VASP, 4 runs (100 atoms): 1,037 to 1,735 s each on 16 vCPUs (AMD EPYC, Intel Xeon)."]}